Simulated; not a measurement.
{"formula": "Rb3RuO3", "space_group": "Cmcm", "property": "magnetic ordering temperature, exchange couplings and magnons", "method": {"name": "r²SCAN fit to collinear orders' energies, with a classical Monte Carlo", "program": "The DFT code and UppASD 6.0.2", "known_error": "On insulators in our tests, it came within a quarter of the measured ordering temperature for 8 of 17, and was mostly too high."}, "notes": ["These values belong to the calculated collinear order, which may well not be the real one, and another order would have others.", "The couplings are from the energies of collinear orders, with the relaxed crystal held. 14 runs were made, in cells of up to 28 atoms. The k-meshes have 16 to 32 points.", "The model leaves out anisotropy, which can hold a collinear order against a small gain.", "The Curie–Weiss temperature is much rougher than an ordering temperature, and can have the wrong sign where couplings compete.", "A coupling's neighbours are the number of such pairs that an atom of its first site has, on average.", "With the same couplings, quantum spins S would have mean-field and Curie–Weiss temperatures (S + 1)/S times as large as these classical ones.", "The remaining notes are on the crystal's structure and ground state.", "r²SCAN can choose the wrong magnetic order, or give one to a crystal that really has none."], "caution": "Some of these results are doubtful; see the notes after them.", "values": {"neel_temperature_K": null, "mean_field_temperature_K": null, "curie_weiss_temperature_K": -5.4, "model_keeps_the_order": false, "magnon_bandwidth_meV": null, "mean_spins_with_what_they_induce_μB": {"Ru": 1.0}, "chief_couplings": [{"pair": "Ru–Ru", "distance_Å": 5.44, "neighbours": 2, "spins": "opposed", "J_meV": -0.14}, {"pair": "Ru–Ru", "distance_Å": 5.65, "neighbours": 4, "spins": "opposed", "J_meV": -0.18}, {"pair": "Ru–Ru", "distance_Å": 5.82, "neighbours": 2, "spins": "parallel", "J_meV": -0.19}, {"pair": "Ru–Ru", "distance_Å": 7.41, "neighbours": 4, "spins": "parallel", "J_meV": 0.01}, {"pair": "Ru–Ru", "distance_Å": 7.45, "neighbours": 2, "spins": "opposed", "J_meV": -0.02}]}, "structure": {"cell": {"a": 9.418, "b": 11.452, "c": 5.821}, "sites": [["Rb", "4c", 0, 0.1086, 0.25], ["Rb", "8g", 0.2018, 0.3856, 0.25], ["Ru", "4c", 0, 0.7007, 0.25], ["O", "4c", 0, 0.8644, 0.25], ["O", "8g", 0.176, 0.6376, 0.25]], "relaxed_in": "r²SCAN", "starting_structure": "a calculated one from the Alexandria database"}, "ground_state": {"method": "r²SCAN", "program": "dft", "energy_above_hull_meV_per_atom": 0, "magnetic_order": "antiferromagnetic"}, "notes_on_the_results": {"notes": ["They are fitted to E = −Σ J e·e over pairs of unit vectors, so a positive J favours parallel spins. There are 5 couplings, out to 7.4 Å, which take in those of longer bonds. The fit misses the energies by 0.01 meV per spin, where those energies span 1.1 meV per spin.", "All of one atom's couplings add up to: Ru +0.70 meV. In such a sum each counts as positive where it favours this order. In the model, parallel spins lie 1.1 meV per spin above this order, with the structure held.", "Cooled in UppASD, the model ends in a spiral or canted state, 0.04 meV per spin below this order. That gain is 10.0% of the cooled state's energy. In that state the Ru–Ru pairs at 5.65 Å that are opposed in this order have a mean cosine of −0.71, and the Ru–Ru pairs at 5.82 Å that are parallel in this order have a mean cosine of 0.00.", "In a classical Monte Carlo (UppASD) the cooled state orders at 1.7 K, against 3.0 K in mean field. Since that state isn't the collinear order that was calculated, neither of its temperatures is given as a value.", "The remaining notes are on the crystal's structure and ground state.", "Without a U, the gap in r²SCAN of a compound with moments on an open d shell can be several times too narrow.", "The ground state leaves out spin–orbit coupling, which is strong on Ru, and can change or remove the moments, and with them the order and any gap."]}, "run_times": {"this_property": ["r²SCAN single point, 7 runs (spin-polarised): from 18 s (14 atoms, 32 k-points) to 39 s (28 atoms, 16 k-points) on 4 vCPUs (Intel Xeon), summing to 3.0 min.", "r²SCAN single point, 7 runs (28 atoms, spin-polarised): from 9 s to 13 s (both of those: 18 k-points) on 16 vCPUs (Intel Xeon), summing to 74 s.", "UppASD, classical Heisenberg Monte Carlo temperature scan with the model's ground state (2 spins and 14 couplings per cell, supercells of some thousands of spins): 19 s on 16 vCPUs (Intel Xeon).", "Together these used 37 vCPU-minutes."]}}